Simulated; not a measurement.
{"formula": "Na2TiSi4O11·2H2O", "space_group": "P42_12", "property": "band gap under pressure", "method": {"name": "r²SCAN, from cells of slightly less and more volume with the shape and atoms relaxed, at 0 K", "program": "dft", "known_error": "In our tests of r²SCAN on nine mostly stiff crystals without moments, the gap's dE/d ln V was on average 1.0 eV from the measured one and its dE/dP 7 meV per GPa, though a soft crystal's error per GPa can be many times that."}, "notes": ["The remaining notes are on the crystal's structure and ground state.", "A real form can lie above another if it is made at high pressure or temperature. DFT can also misrank two forms, as r²SCAN puts rutile above anatase, and hcp Co above bcc.", "In a wide-gap oxide of Ti, V, Nb, Ta, Mo or W, the gap in r²SCAN is typically 0 to 15% below the measured edge of absorption, by our tests."], "values": {"gap_slope_with_pressure_meV_per_GPa": 34.0, "gap_slope_with_log_volume_eV": -1.65, "least_direct_gap_slope_with_log_volume_eV": -1.67, "hydrostatic_bulk_modulus_GPa": 48.6}, "structure": {"cell": {"a": 7.354, "c": 10.679}, "sites": [["Na", "4d", 0, 0, 0.1672], ["Ti", "2c", 0, 0.5, 0.218], ["H", "8g", 0.1284, 0.2791, 0.0128], ["Si", "8g", 0.1792, 0.7424, 0.6458], ["O", "2c", 0, 0.5, 0.0572], ["O", "4e", 0.1493, 0.1493, 0], ["O", "4f", 0.2868, 0.2868, 0.5], ["O", "8g", 0.0383, 0.2481, 0.675], ["O", "8g", 0.1131, 0.7311, 0.2619]], "relaxed_in": "r²SCAN", "starting_structure": "a measured one from the Crystallography Open Database"}, "ground_state": {"method": "r²SCAN", "program": "dft", "energy_above_hull_meV_per_atom": 11, "band_gap_eV": 4.8, "magnetic_order": "none"}, "notes_on_the_results": {"notes": ["With 2% less and more volume (steps of 0.02 in ln V), and the shape and atoms relaxed, the pressure changes by +1.02 and −0.92 GPa, which is a bulk modulus of 48.6 GPa. Each 1% of volume changes a by 0.17% and c by 0.65%.", "The r²SCAN gap changes by +33 meV when squeezed and by −33 meV when stretched, so dE/d ln V is −1.65 eV and dE/dP is 34.0 meV per GPa.", "The least direct gap changes by +33 meV when squeezed and by −34 meV when stretched, so its dE/d ln V is −1.67 eV and its dE/dP is 34.4 meV per GPa.", "The remaining notes are on the crystal's structure and ground state.", "The crystal lies 11 meV per atom above another structure of this formula, a measured one (COD 9001637) in space group P2_1/c."]}, "run_times": {"this_property": ["r²SCAN relaxation in a fixed cell, 5 runs (48 atoms, 64 k-points): from 18 s (1 step) to 64 s (6 steps) on 16 vCPUs (AMD EPYC), summing to 3.2 min.", "r²SCAN single point with band energies, 3 runs (48 atoms, bands at 22 k-points): from 17 s to 19 s (both of those: 3×3×3 k-mesh) on 16 vCPUs (AMD EPYC), summing to 54 s.", "Together these used 66 vCPU-minutes."]}}